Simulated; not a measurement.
{"formula": "Li2Si3O7", "space_group": "Pbcm", "property": "shifts of the vibrations at Γ with pressure", "method": {"name": "harmonic modes at Γ, from force constants by perturbation theory in r²SCAN, in cells with 2% less and more volume, with the shape and atoms relaxed", "program": "The DFT code, with our own scripts for the modes and their slopes", "known_error": "In our tests on 14 insulators without moments, half of 62 measured slopes, all under 10 cm⁻¹ per GPa, were met within 0.4, and nine in ten within 1.1."}, "notes": ["A Grüneisen parameter is −d ln ν/d ln V, and a slope is that times the frequency over the bulk modulus, both at zero pressure and 0 K.", "In our tests, two codes' Grüneisen parameters differed by up to 0.15 for lines above 170 cm⁻¹, and mostly by up to 0.4 for those from 90 to 150, and none under 90 was compared. For a line near 90 cm⁻¹ that pressure softens fast, they were −5.9 and −4.4.", "Polar modes are taken at their transverse frequencies.", "The remaining notes are on the crystal's structure and ground state.", "The gap in r²SCAN is typically 20 to 30% too narrow, by our tests."], "caution": "Some of these results are doubtful; see the notes after them.", "values": {"highest_mode_slope_cm-1_per_GPa": 6.3, "highest_mode_gruneisen_parameter": 0.37, "least_gruneisen_parameter_of_modes_from_50_cm-1": -4.5, "modes": [{"frequency_cm-1": 58, "symmetry": "B1u", "allowed_in": "infrared", "gruneisen_parameter": -2.0, "slope_cm-1_per_GPa": -1.6, "kinetic_energy_and_motion": "O 59%, Si 32%"}, {"frequency_cm-1": 65, "symmetry": "Au", "allowed_in": "neither Raman nor infrared", "gruneisen_parameter": -1.7, "slope_cm-1_per_GPa": -1.5, "kinetic_energy_and_motion": "O 64%, Si 27%"}, {"frequency_cm-1": 69, "symmetry": "Ag", "allowed_in": "Raman", "gruneisen_parameter": 0.2, "slope_cm-1_per_GPa": 0.2, "kinetic_energy_and_motion": "O 54%, Si 44%"}, {"frequency_cm-1": 71, "symmetry": "B3g", "allowed_in": "Raman", "gruneisen_parameter": -1.8, "slope_cm-1_per_GPa": -1.8, "kinetic_energy_and_motion": "O 72%, Si 28%"}, {"frequency_cm-1": 76, "symmetry": "B1g", "allowed_in": "Raman", "gruneisen_parameter": 0.5, "slope_cm-1_per_GPa": 0.5, "kinetic_energy_and_motion": "O 55%, Si 43%"}, {"frequency_cm-1": 78, "symmetry": "B2g", "allowed_in": "Raman", "gruneisen_parameter": -4.5, "slope_cm-1_per_GPa": -4.7, "kinetic_energy_and_motion": "O 69%, Si 23%"}, {"frequency_cm-1": 113, "symmetry": "B1u", "allowed_in": "infrared", "gruneisen_parameter": -0.4, "slope_cm-1_per_GPa": -0.6, "kinetic_energy_and_motion": "O 82%"}, {"frequency_cm-1": 115, "symmetry": "B3g", "allowed_in": "Raman", "gruneisen_parameter": 0.1, "slope_cm-1_per_GPa": 0.2, "kinetic_energy_and_motion": "O 53%, Si 43%"}, {"frequency_cm-1": 116, "symmetry": "B2g", "allowed_in": "Raman", "gruneisen_parameter": -0.3, "slope_cm-1_per_GPa": -0.4, "kinetic_energy_and_motion": "O 89%"}, {"frequency_cm-1": 118, "symmetry": "Au", "allowed_in": "neither Raman nor infrared", "gruneisen_parameter": -0.6, "slope_cm-1_per_GPa": -1.0, "kinetic_energy_and_motion": "O 79%, Si 16%"}, {"frequency_cm-1": 128, "symmetry": "B2u", "allowed_in": "infrared", "gruneisen_parameter": 0.5, "slope_cm-1_per_GPa": 0.8, "kinetic_energy_and_motion": "O 56%, Si 40%"}, {"frequency_cm-1": 133, "symmetry": "B1g", "allowed_in": "Raman", "gruneisen_parameter": -2.2, "slope_cm-1_per_GPa": -4.0, "kinetic_energy_and_motion": "O 78%"}, {"frequency_cm-1": 145, "symmetry": "Ag", "allowed_in": "Raman", "gruneisen_parameter": 1.4, "slope_cm-1_per_GPa": 2.7, "kinetic_energy_and_motion": "O 67%, Si 32%"}, {"frequency_cm-1": 151, "symmetry": "Ag", "allowed_in": "Raman", "gruneisen_parameter": -1.3, "slope_cm-1_per_GPa": -2.6, "kinetic_energy_and_motion": "O 79%, Si 19%"}, {"frequency_cm-1": 153, "symmetry": "B3u", "allowed_in": "infrared", "gruneisen_parameter": -0.6, "slope_cm-1_per_GPa": -1.2, "kinetic_energy_and_motion": "O 69%, Si 25%"}, {"frequency_cm-1": 157, "symmetry": "B2u", "allowed_in": "infrared", "gruneisen_parameter": 0.1, "slope_cm-1_per_GPa": 0.2, "kinetic_energy_and_motion": "O 90%"}, {"frequency_cm-1": 168, "symmetry": "B3g", "allowed_in": "Raman", "gruneisen_parameter": 0.7, "slope_cm-1_per_GPa": 1.6, "kinetic_energy_and_motion": "O 75%, Si 24%"}, {"frequency_cm-1": 183, "symmetry": "B2u", "allowed_in": "infrared", "gruneisen_parameter": 0.36, "slope_cm-1_per_GPa": 0.9, "kinetic_energy_and_motion": "O 61%, Si 24%, Li 16%"}, {"frequency_cm-1": 184, "symmetry": "Au", "allowed_in": "neither Raman nor infrared", "gruneisen_parameter": 0.68, "slope_cm-1_per_GPa": 1.7, "kinetic_energy_and_motion": "O 78%, Si 20%"}, {"frequency_cm-1": 193, "symmetry": "B2g", "allowed_in": "Raman", "gruneisen_parameter": 0.72, "slope_cm-1_per_GPa": 1.9, "kinetic_energy_and_motion": "O 70%, Si 27%"}, {"frequency_cm-1": 202, "symmetry": "B1u", "allowed_in": "infrared", "gruneisen_parameter": -0.1, "slope_cm-1_per_GPa": -0.3, "kinetic_energy_and_motion": "O 83%"}, {"frequency_cm-1": 216, "symmetry": "B2u", "allowed_in": "infrared", "gruneisen_parameter": 0.24, "slope_cm-1_per_GPa": 0.7, "kinetic_energy_and_motion": "O 75%"}, {"frequency_cm-1": 217, "symmetry": "B3g", "allowed_in": "Raman", "gruneisen_parameter": -0.72, "slope_cm-1_per_GPa": -2.1, "kinetic_energy_and_motion": "O 92%"}, {"frequency_cm-1": 225, "symmetry": "B3u", "allowed_in": "infrared", "gruneisen_parameter": -0.12, "slope_cm-1_per_GPa": -0.4, "kinetic_energy_and_motion": "O 88%"}, {"frequency_cm-1": 234, "symmetry": "B1g", "allowed_in": "Raman", "gruneisen_parameter": -0.03, "slope_cm-1_per_GPa": -0.1, "kinetic_energy_and_motion": "O 80%"}, {"frequency_cm-1": 246, "symmetry": "B1u", "allowed_in": "infrared", "gruneisen_parameter": -0.11, "slope_cm-1_per_GPa": -0.3, "kinetic_energy_and_motion": "O 85%"}, {"frequency_cm-1": 250, "symmetry": "Ag", "allowed_in": "Raman", "gruneisen_parameter": 0.61, "slope_cm-1_per_GPa": 2.1, "kinetic_energy_and_motion": "O 73%, Si 26%"}, {"frequency_cm-1": 259, "symmetry": "B3u", "allowed_in": "infrared", "gruneisen_parameter": 0.13, "slope_cm-1_per_GPa": 0.5, "kinetic_energy_and_motion": "O 66%, Si 29%"}, {"frequency_cm-1": 261, "symmetry": "B1g", "allowed_in": "Raman", "gruneisen_parameter": 0.22, "slope_cm-1_per_GPa": 0.8, "kinetic_energy_and_motion": "O 63%, Si 30%"}, {"frequency_cm-1": 275, "symmetry": "Au", "allowed_in": "neither Raman nor infrared", "gruneisen_parameter": -0.29, "slope_cm-1_per_GPa": -1.1, "kinetic_energy_and_motion": "O 91%"}, {"frequency_cm-1": 280, "symmetry": "B2g", "allowed_in": "Raman", "gruneisen_parameter": 0.09, "slope_cm-1_per_GPa": 0.3, "kinetic_energy_and_motion": "O 84%"}, {"frequency_cm-1": 286, "symmetry": "Ag", "allowed_in": "Raman", "gruneisen_parameter": 0.39, "slope_cm-1_per_GPa": 1.5, "kinetic_energy_and_motion": "O 74%, Si 21%"}, {"frequency_cm-1": 291, "symmetry": "B3g", "allowed_in": "Raman", "gruneisen_parameter": 0.52, "slope_cm-1_per_GPa": 2.0, "kinetic_energy_and_motion": "O 85%"}, {"frequency_cm-1": 308, "symmetry": "B1g", "allowed_in": "Raman", "gruneisen_parameter": 0.46, "slope_cm-1_per_GPa": 1.9, "kinetic_energy_and_motion": "O 62%, Li 23%"}, {"frequency_cm-1": 316, "symmetry": "B2g", "allowed_in": "Raman", "gruneisen_parameter": 0.25, "slope_cm-1_per_GPa": 1.1, "kinetic_energy_and_motion": "O 65%, Li 25%"}, {"frequency_cm-1": 330, "symmetry": "B2g", "allowed_in": "Raman", "gruneisen_parameter": 0.29, "slope_cm-1_per_GPa": 1.3, "kinetic_energy_and_motion": "Li 37%, O 34%, Si 29%"}, {"frequency_cm-1": 330, "symmetry": "Au", "allowed_in": "neither Raman nor infrared", "gruneisen_parameter": 0.16, "slope_cm-1_per_GPa": 0.7, "kinetic_energy_and_motion": "O 61%, Si 30%"}, {"frequency_cm-1": 334, "symmetry": "B2u", "allowed_in": "infrared", "gruneisen_parameter": 0.84, "slope_cm-1_per_GPa": 3.8, "kinetic_energy_and_motion": "O 55%, Si 27%, Li 18%"}, {"frequency_cm-1": 338, "symmetry": "B1u", "allowed_in": "infrared", "gruneisen_parameter": 0.89, "slope_cm-1_per_GPa": 4.0, "kinetic_energy_and_motion": "O 65%, Li 24%"}, {"frequency_cm-1": 340, "symmetry": "B3u", "allowed_in": "infrared", "gruneisen_parameter": 0.23, "slope_cm-1_per_GPa": 1.1, "kinetic_energy_and_motion": "O 80%"}, {"frequency_cm-1": 353, "symmetry": "Au", "allowed_in": "neither Raman nor infrared", "gruneisen_parameter": 0.45, "slope_cm-1_per_GPa": 2.1, "kinetic_energy_and_motion": "O 67%, Si 18%"}, {"frequency_cm-1": 357, "symmetry": "B2g", "allowed_in": "Raman", "gruneisen_parameter": 0.19, "slope_cm-1_per_GPa": 0.9, "kinetic_energy_and_motion": "O 66%, Li 18%, Si 17%"}, {"frequency_cm-1": 358, "symmetry": "Ag", "allowed_in": "Raman", "gruneisen_parameter": 0.43, "slope_cm-1_per_GPa": 2.0, "kinetic_energy_and_motion": "O 78%, Si 20%"}, {"frequency_cm-1": 360, "symmetry": "B1g", "allowed_in": "Raman", "gruneisen_parameter": 0.82, "slope_cm-1_per_GPa": 4.0, "kinetic_energy_and_motion": "Li 48%, O 42%"}, {"frequency_cm-1": 363, "symmetry": "B2u", "allowed_in": "infrared", "gruneisen_parameter": 1.34, "slope_cm-1_per_GPa": 6.6, "kinetic_energy_and_motion": "O 50%, Li 42%"}, {"frequency_cm-1": 363, "symmetry": "B1u", "allowed_in": "infrared", "gruneisen_parameter": 1.64, "slope_cm-1_per_GPa": 8.1, "kinetic_energy_and_motion": "Li 61%, O 28%"}, {"frequency_cm-1": 368, "symmetry": "Ag", "allowed_in": "Raman", "gruneisen_parameter": 1.93, "slope_cm-1_per_GPa": 9.6, "kinetic_energy_and_motion": "Li 57%, O 39%"}, {"frequency_cm-1": 371, "symmetry": "B3g", "allowed_in": "Raman", "gruneisen_parameter": 1.21, "slope_cm-1_per_GPa": 6.1, "kinetic_energy_and_motion": "O 78%, Li 19%"}, {"frequency_cm-1": 374, "symmetry": "B1g", "allowed_in": "Raman", "gruneisen_parameter": 0.83, "slope_cm-1_per_GPa": 4.2, "kinetic_energy_and_motion": "O 62%, Li 32%"}, {"frequency_cm-1": 375, "symmetry": "B3g", "allowed_in": "Raman", "gruneisen_parameter": 1.45, "slope_cm-1_per_GPa": 7.3, "kinetic_energy_and_motion": "Li 69%, O 20%"}, {"frequency_cm-1": 385, "symmetry": "B3u", "allowed_in": "infrared", "gruneisen_parameter": 1.69, "slope_cm-1_per_GPa": 8.8, "kinetic_energy_and_motion": "O 56%, Li 36%"}, {"frequency_cm-1": 386, "symmetry": "Au", "allowed_in": "neither Raman nor infrared", "gruneisen_parameter": 1.84, "slope_cm-1_per_GPa": 9.6, "kinetic_energy_and_motion": "Li 52%, O 40%"}, {"frequency_cm-1": 391, "symmetry": "Ag", "allowed_in": "Raman", "gruneisen_parameter": 1.75, "slope_cm-1_per_GPa": 9.3, "kinetic_energy_and_motion": "O 56%, Li 36%"}, {"frequency_cm-1": 395, "symmetry": "B2g", "allowed_in": "Raman", "gruneisen_parameter": 0.95, "slope_cm-1_per_GPa": 5.1, "kinetic_energy_and_motion": "O 66%, Li 27%"}, {"frequency_cm-1": 395, "symmetry": "B3u", "allowed_in": "infrared", "gruneisen_parameter": 0.85, "slope_cm-1_per_GPa": 4.5, "kinetic_energy_and_motion": "Li 57%, O 39%"}, {"frequency_cm-1": 397, "symmetry": "B2u", "allowed_in": "infrared", "gruneisen_parameter": 1.73, "slope_cm-1_per_GPa": 9.2, "kinetic_energy_and_motion": "O 63%, Li 24%"}, {"frequency_cm-1": 403, "symmetry": "Au", "allowed_in": "neither Raman nor infrared", "gruneisen_parameter": 0.29, "slope_cm-1_per_GPa": 1.6, "kinetic_energy_and_motion": "O 77%, Li 20%"}, {"frequency_cm-1": 409, "symmetry": "B1u", "allowed_in": "infrared", "gruneisen_parameter": 0.8, "slope_cm-1_per_GPa": 4.4, "kinetic_energy_and_motion": "O 75%, Li 20%"}, {"frequency_cm-1": 412, "symmetry": "B3g", "allowed_in": "Raman", "gruneisen_parameter": 0.71, "slope_cm-1_per_GPa": 4.0, "kinetic_energy_and_motion": "O 79%"}, {"frequency_cm-1": 421, "symmetry": "B2g", "allowed_in": "Raman", "gruneisen_parameter": 1.44, "slope_cm-1_per_GPa": 8.2, "kinetic_energy_and_motion": "O 59%, Li 38%"}, {"frequency_cm-1": 424, "symmetry": "B1g", "allowed_in": "Raman", "gruneisen_parameter": 2.17, "slope_cm-1_per_GPa": 12.4, "kinetic_energy_and_motion": "O 50%, Li 48%"}, {"frequency_cm-1": 424, "symmetry": "B3u", "allowed_in": "infrared", "gruneisen_parameter": 0.7, "slope_cm-1_per_GPa": 4.0, "kinetic_energy_and_motion": "O 74%, Si 18%"}, {"frequency_cm-1": 424, "symmetry": "Au", "allowed_in": "neither Raman nor infrared", "gruneisen_parameter": 0.67, "slope_cm-1_per_GPa": 3.9, "kinetic_energy_and_motion": "O 73%, Li 17%"}, {"frequency_cm-1": 426, "symmetry": "B1u", "allowed_in": "infrared", "gruneisen_parameter": 1.35, "slope_cm-1_per_GPa": 7.7, "kinetic_energy_and_motion": "O 47%, Li 44%"}, {"frequency_cm-1": 427, "symmetry": "B2g", "allowed_in": "Raman", "gruneisen_parameter": 2.34, "slope_cm-1_per_GPa": 13.5, "kinetic_energy_and_motion": "O 50%, Li 49%"}, {"frequency_cm-1": 432, "symmetry": "B1g", "allowed_in": "Raman", "gruneisen_parameter": 1.39, "slope_cm-1_per_GPa": 8.1, "kinetic_energy_and_motion": "O 64%, Li 30%"}, {"frequency_cm-1": 434, "symmetry": "B2u", "allowed_in": "infrared", "gruneisen_parameter": 0.97, "slope_cm-1_per_GPa": 5.7, "kinetic_energy_and_motion": "O 51%, Si 26%, Li 23%"}, {"frequency_cm-1": 440, "symmetry": "Ag", "allowed_in": "Raman", "gruneisen_parameter": 0.37, "slope_cm-1_per_GPa": 2.2, "kinetic_energy_and_motion": "O 57%, Si 39%"}, {"frequency_cm-1": 448, "symmetry": "B3u", "allowed_in": "infrared", "gruneisen_parameter": 0.72, "slope_cm-1_per_GPa": 4.3, "kinetic_energy_and_motion": "O 63%, Li 19%, Si 18%"}, {"frequency_cm-1": 449, "symmetry": "B2u", "allowed_in": "infrared", "gruneisen_parameter": 1.66, "slope_cm-1_per_GPa": 10.0, "kinetic_energy_and_motion": "Li 47%, O 41%"}, {"frequency_cm-1": 455, "symmetry": "B1g", "allowed_in": "Raman", "gruneisen_parameter": 0.5, "slope_cm-1_per_GPa": 3.1, "kinetic_energy_and_motion": "O 60%, Si 33%"}, {"frequency_cm-1": 455, "symmetry": "B1u", "allowed_in": "infrared", "gruneisen_parameter": 0.69, "slope_cm-1_per_GPa": 4.2, "kinetic_energy_and_motion": "O 49%, Si 34%, Li 16%"}, {"frequency_cm-1": 462, "symmetry": "Ag", "allowed_in": "Raman", "gruneisen_parameter": 1.94, "slope_cm-1_per_GPa": 12.1, "kinetic_energy_and_motion": "Li 86%"}, {"frequency_cm-1": 463, "symmetry": "B3g", "allowed_in": "Raman", "gruneisen_parameter": 1.94, "slope_cm-1_per_GPa": 12.2, "kinetic_energy_and_motion": "Li 88%"}, {"frequency_cm-1": 464, "symmetry": "Au", "allowed_in": "neither Raman nor infrared", "gruneisen_parameter": 0.99, "slope_cm-1_per_GPa": 6.2, "kinetic_energy_and_motion": "Li 59%, O 27%"}, {"frequency_cm-1": 465, "symmetry": "B3u", "allowed_in": "infrared", "gruneisen_parameter": 1.14, "slope_cm-1_per_GPa": 7.2, "kinetic_energy_and_motion": "Li 55%, O 26%, Si 18%"}, {"frequency_cm-1": 473, "symmetry": "B2u", "allowed_in": "infrared", "gruneisen_parameter": 1.54, "slope_cm-1_per_GPa": 9.8, "kinetic_energy_and_motion": "Li 36%, O 34%, Si 31%"}, {"frequency_cm-1": 477, "symmetry": "B1u", "allowed_in": "infrared", "gruneisen_parameter": 2.61, "slope_cm-1_per_GPa": 16.8, "kinetic_energy_and_motion": "Li 62%, O 34%"}, {"frequency_cm-1": 481, "symmetry": "Au", "allowed_in": "neither Raman nor infrared", "gruneisen_parameter": 3.01, "slope_cm-1_per_GPa": 19.6, "kinetic_energy_and_motion": "Li 68%, O 28%"}, {"frequency_cm-1": 486, "symmetry": "B3u", "allowed_in": "infrared", "gruneisen_parameter": 2.32, "slope_cm-1_per_GPa": 15.2, "kinetic_energy_and_motion": "Li 52%, O 34%"}, {"frequency_cm-1": 491, "symmetry": "B3g", "allowed_in": "Raman", "gruneisen_parameter": 0.82, "slope_cm-1_per_GPa": 5.5, "kinetic_energy_and_motion": "O 65%, Si 23%"}, {"frequency_cm-1": 493, "symmetry": "Ag", "allowed_in": "Raman", "gruneisen_parameter": 1.1, "slope_cm-1_per_GPa": 7.3, "kinetic_energy_and_motion": "O 56%, Li 25%, Si 19%"}, {"frequency_cm-1": 494, "symmetry": "B1g", "allowed_in": "Raman", "gruneisen_parameter": 2.0, "slope_cm-1_per_GPa": 13.3, "kinetic_energy_and_motion": "Li 48%, O 37%"}, {"frequency_cm-1": 497, "symmetry": "B2g", "allowed_in": "Raman", "gruneisen_parameter": 2.12, "slope_cm-1_per_GPa": 14.3, "kinetic_energy_and_motion": "Li 52%, O 38%"}, {"frequency_cm-1": 504, "symmetry": "B3g", "allowed_in": "Raman", "gruneisen_parameter": 0.61, "slope_cm-1_per_GPa": 4.1, "kinetic_energy_and_motion": "O 58%, Li 23%, Si 19%"}, {"frequency_cm-1": 515, "symmetry": "Ag", "allowed_in": "Raman", "gruneisen_parameter": 0.78, "slope_cm-1_per_GPa": 5.4, "kinetic_energy_and_motion": "O 67%, Si 25%"}, {"frequency_cm-1": 524, "symmetry": "B2u", "allowed_in": "infrared", "gruneisen_parameter": 1.07, "slope_cm-1_per_GPa": 7.6, "kinetic_energy_and_motion": "O 64%, Li 24%"}, {"frequency_cm-1": 547, "symmetry": "B2u", "allowed_in": "infrared", "gruneisen_parameter": 0.91, "slope_cm-1_per_GPa": 6.8, "kinetic_energy_and_motion": "O 47%, Li 29%, Si 24%"}, {"frequency_cm-1": 548, "symmetry": "B1u", "allowed_in": "infrared", "gruneisen_parameter": 0.74, "slope_cm-1_per_GPa": 5.4, "kinetic_energy_and_motion": "O 61%, Li 21%, Si 18%"}, {"frequency_cm-1": 554, "symmetry": "Ag", "allowed_in": "Raman", "gruneisen_parameter": 1.95, "slope_cm-1_per_GPa": 14.5, "kinetic_energy_and_motion": "Li 67%, O 22%"}, {"frequency_cm-1": 555, "symmetry": "B3g", "allowed_in": "Raman", "gruneisen_parameter": 1.88, "slope_cm-1_per_GPa": 14.1, "kinetic_energy_and_motion": "Li 66%, O 23%"}, {"frequency_cm-1": 566, "symmetry": "B1g", "allowed_in": "Raman", "gruneisen_parameter": 0.85, "slope_cm-1_per_GPa": 6.5, "kinetic_energy_and_motion": "Li 40%, O 36%, Si 24%"}, {"frequency_cm-1": 567, "symmetry": "B2g", "allowed_in": "Raman", "gruneisen_parameter": 0.81, "slope_cm-1_per_GPa": 6.2, "kinetic_energy_and_motion": "Li 38%, O 38%, Si 24%"}, {"frequency_cm-1": 584, "symmetry": "B1u", "allowed_in": "infrared", "gruneisen_parameter": 1.0, "slope_cm-1_per_GPa": 7.9, "kinetic_energy_and_motion": "O 51%, Si 36%"}, {"frequency_cm-1": 588, "symmetry": "B3u", "allowed_in": "infrared", "gruneisen_parameter": 1.02, "slope_cm-1_per_GPa": 8.1, "kinetic_energy_and_motion": "O 41%, Li 40%, Si 19%"}, {"frequency_cm-1": 588, "symmetry": "Au", "allowed_in": "neither Raman nor infrared", "gruneisen_parameter": 1.01, "slope_cm-1_per_GPa": 8.0, "kinetic_energy_and_motion": "O 43%, Li 38%, Si 18%"}, {"frequency_cm-1": 592, "symmetry": "B3g", "allowed_in": "Raman", "gruneisen_parameter": 0.82, "slope_cm-1_per_GPa": 6.6, "kinetic_energy_and_motion": "O 63%, Si 36%"}, {"frequency_cm-1": 643, "symmetry": "Ag", "allowed_in": "Raman", "gruneisen_parameter": 0.66, "slope_cm-1_per_GPa": 5.7, "kinetic_energy_and_motion": "O 54%, Si 45%"}, {"frequency_cm-1": 651, "symmetry": "B1g", "allowed_in": "Raman", "gruneisen_parameter": 0.5, "slope_cm-1_per_GPa": 4.4, "kinetic_energy_and_motion": "Si 57%, O 42%"}, {"frequency_cm-1": 652, "symmetry": "B3u", "allowed_in": "infrared", "gruneisen_parameter": 0.52, "slope_cm-1_per_GPa": 4.6, "kinetic_energy_and_motion": "Si 57%, O 43%"}, {"frequency_cm-1": 660, "symmetry": "B2u", "allowed_in": "infrared", "gruneisen_parameter": 0.74, "slope_cm-1_per_GPa": 6.5, "kinetic_energy_and_motion": "O 47%, Si 41%"}, {"frequency_cm-1": 709, "symmetry": "B2g", "allowed_in": "Raman", "gruneisen_parameter": 0.38, "slope_cm-1_per_GPa": 3.7, "kinetic_energy_and_motion": "Si 80%, O 20%"}, {"frequency_cm-1": 709, "symmetry": "Au", "allowed_in": "neither Raman nor infrared", "gruneisen_parameter": 0.4, "slope_cm-1_per_GPa": 3.8, "kinetic_energy_and_motion": "Si 79%, O 20%"}, {"frequency_cm-1": 762, "symmetry": "B1g", "allowed_in": "Raman", "gruneisen_parameter": 0.64, "slope_cm-1_per_GPa": 6.6, "kinetic_energy_and_motion": "Si 71%, O 28%; stretches Si–O"}, {"frequency_cm-1": 764, "symmetry": "B2g", "allowed_in": "Raman", "gruneisen_parameter": 0.66, "slope_cm-1_per_GPa": 6.8, "kinetic_energy_and_motion": "Si 70%, O 29%; stretches Si–O"}, {"frequency_cm-1": 766, "symmetry": "B3u", "allowed_in": "infrared", "gruneisen_parameter": 0.62, "slope_cm-1_per_GPa": 6.4, "kinetic_energy_and_motion": "Si 70%, O 29%; stretches Si–O"}, {"frequency_cm-1": 769, "symmetry": "Au", "allowed_in": "neither Raman nor infrared", "gruneisen_parameter": 0.64, "slope_cm-1_per_GPa": 6.7, "kinetic_energy_and_motion": "Si 69%, O 30%; stretches Si–O"}, {"frequency_cm-1": 790, "symmetry": "B1u", "allowed_in": "infrared", "gruneisen_parameter": 0.47, "slope_cm-1_per_GPa": 5.0, "kinetic_energy_and_motion": "Si 84%, O 16%; stretches Si–O"}, {"frequency_cm-1": 791, "symmetry": "B1g", "allowed_in": "Raman", "gruneisen_parameter": 0.43, "slope_cm-1_per_GPa": 4.6, "kinetic_energy_and_motion": "Si 77%, O 23%; stretches Si–O"}, {"frequency_cm-1": 792, "symmetry": "B3u", "allowed_in": "infrared", "gruneisen_parameter": 0.44, "slope_cm-1_per_GPa": 4.7, "kinetic_energy_and_motion": "Si 77%, O 23%; stretches Si–O"}, {"frequency_cm-1": 800, "symmetry": "B2u", "allowed_in": "infrared", "gruneisen_parameter": 0.46, "slope_cm-1_per_GPa": 5.0, "kinetic_energy_and_motion": "Si 78%, O 22%; stretches Si–O"}, {"frequency_cm-1": 803, "symmetry": "B3g", "allowed_in": "Raman", "gruneisen_parameter": 0.47, "slope_cm-1_per_GPa": 5.0, "kinetic_energy_and_motion": "Si 82%, O 18%; stretches Si–O"}, {"frequency_cm-1": 804, "symmetry": "Ag", "allowed_in": "Raman", "gruneisen_parameter": 0.45, "slope_cm-1_per_GPa": 4.8, "kinetic_energy_and_motion": "Si 78%, O 22%; stretches Si–O"}, {"frequency_cm-1": 928, "symmetry": "B2u", "allowed_in": "infrared", "gruneisen_parameter": 0.44, "slope_cm-1_per_GPa": 5.5, "kinetic_energy_and_motion": "O 78%, Si 22%; stretches Si–O"}, {"frequency_cm-1": 928, "symmetry": "B1u", "allowed_in": "infrared", "gruneisen_parameter": 0.44, "slope_cm-1_per_GPa": 5.5, "kinetic_energy_and_motion": "O 78%, Si 22%; stretches Si–O"}, {"frequency_cm-1": 928, "symmetry": "Ag", "allowed_in": "Raman", "gruneisen_parameter": 0.44, "slope_cm-1_per_GPa": 5.5, "kinetic_energy_and_motion": "O 78%, Si 22%; stretches Si–O"}, {"frequency_cm-1": 928, "symmetry": "B3g", "allowed_in": "Raman", "gruneisen_parameter": 0.44, "slope_cm-1_per_GPa": 5.5, "kinetic_energy_and_motion": "O 78%, Si 22%; stretches Si–O"}, {"frequency_cm-1": 976, "symmetry": "B2g", "allowed_in": "Raman", "gruneisen_parameter": 0.36, "slope_cm-1_per_GPa": 4.7, "kinetic_energy_and_motion": "O 83%, Si 17%; stretches Si–O"}, {"frequency_cm-1": 977, "symmetry": "Au", "allowed_in": "neither Raman nor infrared", "gruneisen_parameter": 0.36, "slope_cm-1_per_GPa": 4.8, "kinetic_energy_and_motion": "O 83%, Si 16%; stretches Si–O"}, {"frequency_cm-1": 977, "symmetry": "B1g", "allowed_in": "Raman", "gruneisen_parameter": 0.31, "slope_cm-1_per_GPa": 4.1, "kinetic_energy_and_motion": "O 88%; stretches Si–O"}, {"frequency_cm-1": 978, "symmetry": "B3u", "allowed_in": "infrared", "gruneisen_parameter": 0.32, "slope_cm-1_per_GPa": 4.2, "kinetic_energy_and_motion": "O 89%; stretches Si–O"}, {"frequency_cm-1": 1027, "symmetry": "B1g", "allowed_in": "Raman", "gruneisen_parameter": 0.63, "slope_cm-1_per_GPa": 8.7, "kinetic_energy_and_motion": "O 66%, Si 34%; stretches Si–O"}, {"frequency_cm-1": 1027, "symmetry": "B3u", "allowed_in": "infrared", "gruneisen_parameter": 0.6, "slope_cm-1_per_GPa": 8.4, "kinetic_energy_and_motion": "O 64%, Si 36%; stretches Si–O"}, {"frequency_cm-1": 1030, "symmetry": "Au", "allowed_in": "neither Raman nor infrared", "gruneisen_parameter": 0.61, "slope_cm-1_per_GPa": 8.4, "kinetic_energy_and_motion": "O 63%, Si 37%; stretches Si–O"}, {"frequency_cm-1": 1031, "symmetry": "B2g", "allowed_in": "Raman", "gruneisen_parameter": 0.63, "slope_cm-1_per_GPa": 8.7, "kinetic_energy_and_motion": "O 64%, Si 36%; stretches Si–O"}, {"frequency_cm-1": 1057, "symmetry": "B1u", "allowed_in": "infrared", "gruneisen_parameter": 0.6, "slope_cm-1_per_GPa": 8.6, "kinetic_energy_and_motion": "O 59%, Si 41%; stretches Si–O"}, {"frequency_cm-1": 1057, "symmetry": "B2u", "allowed_in": "infrared", "gruneisen_parameter": -0.14, "slope_cm-1_per_GPa": -1.9, "kinetic_energy_and_motion": "O 77%, Si 23%; stretches Si–O"}, {"frequency_cm-1": 1057, "symmetry": "Ag", "allowed_in": "Raman", "gruneisen_parameter": -0.14, "slope_cm-1_per_GPa": -1.9, "kinetic_energy_and_motion": "O 77%, Si 23%; stretches Si–O"}, {"frequency_cm-1": 1084, "symmetry": "B2u", "allowed_in": "infrared", "gruneisen_parameter": 0.54, "slope_cm-1_per_GPa": 7.9, "kinetic_energy_and_motion": "O 63%, Si 36%; stretches Si–O"}, {"frequency_cm-1": 1098, "symmetry": "Ag", "allowed_in": "Raman", "gruneisen_parameter": 0.53, "slope_cm-1_per_GPa": 7.8, "kinetic_energy_and_motion": "O 64%, Si 35%; stretches Si–O"}, {"frequency_cm-1": 1100, "symmetry": "B3g", "allowed_in": "Raman", "gruneisen_parameter": 0.54, "slope_cm-1_per_GPa": 8.0, "kinetic_energy_and_motion": "O 63%, Si 37%; stretches Si–O"}, {"frequency_cm-1": 1107, "symmetry": "B1g", "allowed_in": "Raman", "gruneisen_parameter": 0.13, "slope_cm-1_per_GPa": 2.0, "kinetic_energy_and_motion": "O 76%, Si 23%; stretches Si–O"}, {"frequency_cm-1": 1108, "symmetry": "B3u", "allowed_in": "infrared", "gruneisen_parameter": 0.13, "slope_cm-1_per_GPa": 1.9, "kinetic_energy_and_motion": "O 76%, Si 24%; stretches Si–O"}, {"frequency_cm-1": 1117, "symmetry": "B2g", "allowed_in": "Raman", "gruneisen_parameter": 0.4, "slope_cm-1_per_GPa": 6.1, "kinetic_energy_and_motion": "O 77%, Si 23%; stretches Si–O"}, {"frequency_cm-1": 1118, "symmetry": "Au", "allowed_in": "neither Raman nor infrared", "gruneisen_parameter": 0.4, "slope_cm-1_per_GPa": 6.0, "kinetic_energy_and_motion": "O 76%, Si 24%; stretches Si–O"}, {"frequency_cm-1": 1152, "symmetry": "B1g", "allowed_in": "Raman", "gruneisen_parameter": 0.11, "slope_cm-1_per_GPa": 1.7, "kinetic_energy_and_motion": "O 87%; stretches Si–O"}, {"frequency_cm-1": 1153, "symmetry": "B3u", "allowed_in": "infrared", "gruneisen_parameter": 0.12, "slope_cm-1_per_GPa": 1.8, "kinetic_energy_and_motion": "O 87%; stretches Si–O"}, {"frequency_cm-1": 1164, "symmetry": "B1u", "allowed_in": "infrared", "gruneisen_parameter": 0.38, "slope_cm-1_per_GPa": 6.0, "kinetic_energy_and_motion": "O 75%, Si 24%; stretches Si–O"}, {"frequency_cm-1": 1232, "symmetry": "Ag", "allowed_in": "Raman", "gruneisen_parameter": 0.41, "slope_cm-1_per_GPa": 6.8, "kinetic_energy_and_motion": "O 75%, Si 25%; stretches Si–O"}, {"frequency_cm-1": 1232, "symmetry": "B2u", "allowed_in": "infrared", "gruneisen_parameter": 0.41, "slope_cm-1_per_GPa": 6.8, "kinetic_energy_and_motion": "O 75%, Si 25%; stretches Si–O"}, {"frequency_cm-1": 1264, "symmetry": "B3g", "allowed_in": "Raman", "gruneisen_parameter": 0.37, "slope_cm-1_per_GPa": 6.3, "kinetic_energy_and_motion": "O 69%, Si 31%; stretches Si–O"}], "bulk_modulus_GPa": 74, "percent_change_of_axes_for_1_percent_of_volume": {"a": 0.4, "b": 0.38, "c": 0.22}}, "structure": {"cell": {"a": 5.977, "b": 4.87, "c": 19.673}, "sites": [["Li", "8e", 0.1446, 0.0595, 0.0438], ["Si", "4d", 0.1514, 0.5824, 0.25], ["Si", "8e", 0.3536, 0.5546, 0.1039], ["O", "4d", 0.0758, 0.9011, 0.25], ["O", "8e", 0.1602, 0.0458, 0.5552], ["O", "8e", 0.2995, 0.5154, 0.1839], ["O", "8e", 0.4121, 0.6186, 0.5899]], "relaxed_in": "r²SCAN", "starting_structure": "a measured one from the Crystallography Open Database"}, "ground_state": {"method": "r²SCAN", "program": "dft", "energy_above_hull_meV_per_atom": 1, "magnetic_order": "none"}, "notes_on_the_results": {"notes": ["In its harmonic spectrum, by frozen waves, a mode at Γ or on the zone's boundary is too soft, beside the calculation's noise, to be sure of its frequency or that it's real."]}, "run_times": {"this_property": ["r²SCAN relaxation in a fixed cell, 6 runs (48 atoms, 64 k-points): from 16 s (2 steps) to 49 s (6 steps) on 16 vCPUs (AMD EPYC), summing to 3.2 min.", "r²SCAN DFPT Γ-point phonons with their ground state, 3 runs (48 atoms, 16 k-points): 49 s to 2.3 min each on 16 vCPUs, summing to 5.2 min.", "Together these used 2.3 vCPU-hours."]}}